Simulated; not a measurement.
{"formula": "Sc5CoAu2", "space_group": "Pbam", "property": "relaxed structure and formation energy", "method": {"name": "r²SCAN", "program": "our DFT code", "known_error": "On alloys and other crystals with few anions or none in our tests, it missed measured formation enthalpies by 0.05 eV per atom and volumes by 1.5% on average. Its competing phases and elements may have used any of our builds. Put on one zero, their energies agreed within 0.13 meV per atom in nine of ten, but about one magnetic run in fifty ended in another state."}, "notes": ["A learned potential took the relaxation's first steps, and DFT finished it. No distortion of lower symmetry was looked for, except any that an order of spins or orbitals brings, so the crystal may be unstable against one.", "The values with spin–orbit coupling rest on a further run, with no atom moved. All the others leave it out. In our tests on six compounds, our DFT code and VASP differed by 0.01 eV per atom on average in the coupling's effect on the formation energy.", "The hull is built from a list of measured and predicted phases of these elements, in the same method. Most of those were relaxed by a learned potential and then loosely by DFT, which in a few left the potential's cell as it was.", "In our tests the cohesive energies of 22 transition metals missed by 0.4 eV per atom on average, and a compound carries its elements' errors in proportion.", "The states at the Fermi level are averaged over about 0.1 eV.", "A label such as Sc1 counts that element's sites, in the structure's order.", "The formation energy is relative to hcp Sc (ferromagnetic in r²SCAN, unlike the real metal; the moments lower that metal by about 40 meV per Sc atom), ferromagnetic fcc Co (lower in r²SCAN than its usual form) and fcc Au.", "Our list of phases has no other structure of this formula, so none was compared.", "r²SCAN puts the magnetic metals Cr, Fe and Co too low in energy beside many of their compounds, so one that has been made can seem unstable, most of all where that element is among its competing phases. In our tests, the formation energies of CoSb, Co₂P, Zr₂Co, HfCo₂, FeGe, FeSi and Cr₃Si lay about 0.1 to 0.2 eV per atom above measured ones, but those of Pt's alloys with Cr or Fe (CrPt₃, FePt, FePt₃ and Fe₃Pt) lay about as far below."], "values": {"formation_energy_eV_per_atom": -0.539, "energy_above_hull_meV_per_atom": 71, "cohesive_energy_eV_per_atom": 4.5, "band_gap_eV": 0.0, "states_at_fermi_level_per_eV_per_atom": 0.61, "unenhanced_sommerfeld_coefficient_mJ_per_K2_per_mol_of_atoms": 1.44, "density_g_per_cm3": 7.08, "volume_Å3_per_atom": 19.86, "magnetic_order": "none", "formation_energy_with_spin_orbit_eV_per_atom": -0.566, "band_gap_with_spin_orbit_eV": 0.0, "states_at_fermi_level_with_spin_orbit_per_eV_per_atom": 0.63, "dimensions_of_bonding": 3, "is_polar": false, "nearest_neighbours_Å": {"Sc–Co": 2.32, "Sc–Au": 2.78}, "neighbours": {"Sc1": "4 Au at 2.86 Å, 8 Sc (2 at 3.21, 4 at 3.22 and 2 at 3.30 Å) and 2 Co at 3.32 Å", "Sc2": "1 Co at 2.32 Å, 4 Au (2 at 2.96 and 2 at 3.08 Å) and 8 Sc at 3.21 to 3.48 Å", "Sc3": "2 Co at 2.70 Å, 3 Au (1 at 2.78, 1 at 2.82 and 1 at 3.00 Å) and 7 Sc at 2.98 to 3.43 Å", "Co": "8 Sc (2 at 2.32, 4 at 2.70 and 2 at 3.32 Å, the nearest two 180° apart)", "Au": "9 Sc at 2.78 to 3.08 Å"}, "shortest_distances_of_other_pairs_Å": {"Au–Au": 3.52, "Co–Au": 3.95}, "lowest_mixture_of_other_formulas": [{"formula": "Sc2Au", "space_group": "Pnma", "share_of_atoms": 0.75, "formation_energy_eV_per_atom": -0.715, "structure_is_from": "the Materials Project"}, {"formula": "ScCo", "space_group": "Pm-3m", "share_of_atoms": 0.25, "formation_energy_eV_per_atom": -0.295, "structure_is_from": "the Materials Project"}], "energy_above_that_mixture_meV_per_atom": 71}, "structure": {"cell": {"a": 6.634, "b": 10.607, "c": 4.515}, "sites": [["Sc", "2a", 0, 0, 0], ["Sc", "4g", 0.1378, 0.2989, 0], ["Sc", "4h", 0.1805, 0.5836, 0.5], ["Co", "2c", 0, 0.5, 0], ["Au", "4h", 0.082, 0.8424, 0.5]], "relaxed_in": "r²SCAN", "before_relaxation": {"source": "a calculated one from the Alexandria database", "space_group": "Pbam", "cell": {"a": 6.519, "b": 10.752, "c": 4.576}, "sites": [["Sc", "2a", 0, 0, 0], ["Sc", "4g", 0.1371, 0.2947, 0], ["Sc", "4h", 0.1772, 0.5871, 0.5], ["Co", "2c", 0, 0.5, 0], ["Au", "4h", 0.089, 0.845, 0.5]]}}, "notes_on_the_results": {"notes": ["No lower state came from starting with parallel or opposed spins."]}, "run_times": {"relaxation_and_ground_state": ["The learned potential PET-OMat, first guess at the structure, which DFT may not use (16 atoms): 10 s on 4 vCPUs (AMD EPYC).", "Our DFT code, r²SCAN single point, 5 runs (16 atoms): from 13 s (140 k-points, light settings) to 27 s (36 k-points, spin-polarised) on 4 vCPUs (AMD EPYC), summing to 87 s.", "Our DFT code, r²SCAN single point, 9 runs: from 15 s (16 atoms, 288 k-points) to 71 s (32 atoms, 84 k-points, spin-polarised, light settings) on 16 vCPUs, summing to 5.7 min.", "Our DFT code, r²SCAN relaxation (16 atoms, 120 k-points, 7 steps): 17 s on 16 vCPUs (AMD EPYC).", "Our DFT code, r²SCAN single point with band energies (16 atoms, 140 k-points, bands at 143 k-points): 16 s on 16 vCPUs (AMD EPYC).", "Our DFT code, r²SCAN single point with density of states (16 atoms, 72 k-points, 576-point k-mesh for the density of states): 18 s on 16 vCPUs (AMD EPYC).", "Our DFT code, r²SCAN+SOC single point with density of states (16 atoms, 72 k-points, 576-point k-mesh for the density of states): 66 s on 16 vCPUs (AMD EPYC).", "Together these used 2.2 vCPU-hours."]}}